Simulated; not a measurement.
{"material": "monolayer WSi₂N₄ on HfSiS", "family": "contacts to monolayer semiconductors", "design": {"channel": "WSi2N4", "contact": "HfSiS", "face": null}, "system": "monolayer WSi₂N₄ on HfSiS", "channel": "WSi₂N₄", "contact": "HfSiS", "contact_structure": "ZrSiS type", "contact_face": "(001)", "method": "One unstrained sheet on a slab of the contact, relaxed in r²SCAN+rVV10 by our DFT code, with 0.1 eV of Gaussian smearing, from a structure that the learned potential PET-MAD had chosen and relaxed. The free sheet's HSE06 band edges, with spin–orbit shifts from r²SCAN in VASP, are placed by the electrostatic potential at the sheet's innermost atoms. The values are the cells' weighted mean.", "check_against_measurements": {"summary": "Against published spectra of 18 monolayers on clean conductors (such as those of Bruix et al.), hole barriers were 0.20 eV off (root mean square, and 0.64 at worst), and the change from one channel to another 0.13 eV off, while three monolayer transistors' electron barriers (Xing et al. and Liu et al.) were 0.16 to 0.63 eV under the calculated ones. The change from one contact to another is much less sure: in those spectra it was 0.23 eV off, no better than predicting no change (0.20), and in devices, mostly of thicker flakes that were calculated as one sheet, it was 0.34 eV off against 0.42, a gain that rests on one laboratory's series, with only 5 of 14 large calculated changes measured at half their size or more. One more measured contact gave no result, as its relaxation didn't settle. A later comparison, with one spectrum each of MoSSe, WSSe, PtTe₂, phosphorene, arsenene and PbI₂ (such as that of Sakano et al.), was worse: their hole barriers were 0.38 eV off (0.73 for phosphorene), and a change of channel 0.41 eV, against 0.73 for predicting none. Beyond those, only the dichalcogenides of Mo and W, PtSe₂, InSe and GaSe were compared. The other properties, the metallic compounds and most of the other contacts weren't.", "properties": {"electron barrier": {"bar": "missed, with an error of 0.23 eV in a change of contact in spectra, against 0.20 for predicting no change, though it met the bar in devices and, over all the spectra, for a change of channel", "least_change_taken_as_resolved": "0.45 eV"}, "hole barrier": {"bar": "missed, with an error of 0.23 eV in a change of contact in spectra, against 0.20 for predicting no change, though it met the bar in devices and, over all the spectra, for a change of channel", "least_change_taken_as_resolved": "0.45 eV"}}, "failed": {"a barrier's change between two contacts, against spectra": "an error in a change of 0.23 eV, against a bar of 0.40 and 0.20 for predicting no change, though it beat that against devices"}}, "limits": "This is an ideal, clean and static contact to an undoped sheet, unlike a metal that is evaporated straight onto one. The free sheet's edges are moved rigidly, which leaves out the contact's screening of the gap and the mixing of their states. Barriers read from transistors can be far lower. Only pure Fe, Co and Ni have spin, and no charge density wave is looked for, though a contact's free top layer can relax into one. The sheet can shift one thin slab's work function by up to about 0.3 eV.", "definitions": "The electron barrier is the sheet's conduction edge less the Fermi level, and the hole barrier the Fermi level less its valence edge. The spacing is between the two facing planes of atoms. The work of separation parts the two without letting either relax.", "free_sheet": {"structure": "MoSi₂N₄ type (α₁)", "lattice_A": [2.892, 2.892], "ionisation_energy_eV": 5.548, "electron_affinity_eV": 2.854}, "values": {"electron_barrier_eV": 1.819, "hole_barrier_eV": 0.875, "work_function_of_slab_underside_eV": 4.75, "vacuum_level_change_on_adding_sheet_eV": -0.077, "rigid_work_of_separation_J_per_m2": 0.319, "spacing_between_outer_planes_A": 3.273}, "cells": [{"contact_thickness": "2 layers", "contact_strains": [0.0438, -0.0398], "area_A2": 86.91, "weight": 1, "values": {"electron_barrier_eV": 1.819, "hole_barrier_eV": 0.875, "work_function_of_slab_underside_eV": 4.75, "vacuum_level_change_on_adding_sheet_eV": -0.077, "rigid_work_of_separation_J_per_m2": 0.319, "spacing_between_outer_planes_A": 3.273}, "largest_force_eV_per_A": 0.015, "structure_from_learned_potential": {"cell_A": [[-1.446, 7.513, 0.0], [-11.567, 0.0, 0.0], [0.0, 0.0, 38.451]], "symbols": ["W", "N", "Si", "N", "N", "Si", "N", "W", "N", "Si", "N", "N", "Si", "N", "W", "N", "Si", "N", "N", "Si", "N", "W", "N", "Si", "N", "N", "Si", "N", "W", "N", "Si", "N", "N", "Si", "N", "W", "N", "Si", "N", "N", "Si", "N", "W", "N", "Si", "N", "N", "Si", "N", "W", "N", "Si", "N", "N", "Si", "N", "W", "N", "Si", "N", "N", "Si", "N", "W", "N", "Si", "N", "N", "Si", "N", "W", "N", "Si", "N", "N", "Si", "N", "W", "N", "Si", "N", "N", "Si", "N", "S", "S", "S", "S", "S", "S", "S", "Hf", "Hf", "Hf", "Hf", "Hf", "Hf", "Hf", "Si", "Si", "Si", "Si", "Si", "Si", "Si", "Si", "Si", "Si", "Si", "Si", "Si", "Si", "Hf", "Hf", "Hf", "Hf", "Hf", "Hf", "Hf", "S", "S", "S", "S", "S", "S", "S", "S", "S", "S", "S", "S", "S", "S", "Hf", "Hf", "Hf", "Hf", "Hf", "Hf", "Hf", "Si", "Si", "Si", "Si", "Si", "Si", "Si", "Si", "Si", "Si", "Si", "Si", "Si", "Si", "Hf", "Hf", "Hf", "Hf", "Hf", "Hf", "Hf", "S", "S", "S", "S", "S", "S", "S"], "positions_A": [[-21.31, 5.57, 27.947], [-21.311, 7.239, 29.216], [-21.311, 7.236, 30.942], [-19.865, 6.402, 31.451], [-21.312, 7.238, 26.673], [-21.312, 7.236, 24.942], [-19.86, 6.404, 24.455], [-22.757, 8.072, 27.944], [-22.757, 9.742, 29.216], [-22.757, 9.74, 30.942], [-21.31, 8.906, 31.45], [-22.756, 9.743, 26.678], [-22.758, 9.744, 24.949], [-21.317, 8.906, 24.44], [-24.201, 10.578, 27.948], [-24.203, 12.248, 29.217], [-24.203, 12.245, 30.942], [-22.757, 11.41, 31.451], [-24.202, 12.248, 26.68], [-24.202, 12.246, 24.952], [-22.752, 11.416, 24.456], [-18.418, 5.569, 27.948], [-18.419, 7.239, 29.218], [-18.419, 7.236, 30.943], [-16.973, 6.402, 31.45], [-18.418, 7.239, 26.682], [-18.417, 7.238, 24.956], [-16.971, 6.408, 24.455], [-19.865, 8.074, 27.945], [-19.865, 9.743, 29.216], [-19.865, 9.741, 30.942], [-18.419, 8.906, 31.451], [-19.866, 9.742, 26.671], [-19.867, 9.741, 24.937], [-18.418, 8.905, 24.447], [-21.31, 10.577, 27.947], [-21.311, 12.247, 29.218], [-21.311, 12.245, 30.943], [-19.864, 11.41, 31.45], [-21.31, 12.248, 26.683], [-21.309, 12.249, 24.957], [-19.868, 11.414, 24.448], [-15.526, 5.568, 27.945], [-15.527, 7.238, 29.217], [-15.527, 7.236, 30.942], [-14.08, 6.402, 31.45], [-15.526, 7.239, 26.681], [-15.526, 7.24, 24.954], [-14.086, 6.403, 24.443], [-16.972, 8.074, 27.948], [-16.974, 9.743, 29.216], [-16.973, 9.74, 30.942], [-15.527, 8.906, 31.451], [-16.973, 9.743, 26.676], [-16.973, 9.74, 24.947], [-15.522, 8.91, 24.456], [-18.42, 10.577, 27.944], [-18.419, 12.247, 29.216], [-18.419, 12.245, 30.942], [-16.972, 11.411, 31.45], [-18.418, 12.247, 26.675], [-18.421, 12.248, 24.944], [-16.978, 11.408, 24.44], [-12.636, 5.569, 27.944], [-12.635, 7.238, 29.215], [-12.635, 7.236, 30.941], [-11.189, 6.402, 31.45], [-12.636, 7.237, 26.672], [-12.638, 7.238, 24.939], [-11.192, 6.4, 24.442], [-14.08, 8.073, 27.947], [-14.081, 9.743, 29.217], [-14.082, 9.74, 30.942], [-12.635, 8.906, 31.45], [-14.08, 9.744, 26.683], [-14.079, 9.744, 24.958], [-12.636, 8.912, 24.452], [-15.527, 10.578, 27.946], [-15.527, 12.247, 29.215], [-15.527, 12.245, 30.941], [-14.081, 11.411, 31.45], [-15.529, 12.247, 26.671], [-15.529, 12.245, 24.938], [-14.078, 11.411, 24.451], [0.006, -0.002, 21.183], [-3.517, 1.072, 21.178], [-7.016, 2.148, 21.185], [-10.536, 3.214, 21.177], [-2.474, 4.295, 21.184], [-5.987, 5.362, 21.18], [-9.503, 6.44, 21.182], [-1.237, 2.146, 20.211], [-4.746, 3.222, 20.213], [-8.259, 4.292, 20.214], [-11.769, 5.367, 20.214], [-3.714, 6.441, 20.215], [-5.781, 0.0, 20.214], [-9.291, 1.074, 20.213], [-1.756, 0.537, 18.073], [-5.268, 1.611, 18.073], [-8.779, 2.684, 18.073], [-0.723, 3.758, 18.073], [-4.234, 4.832, 18.073], [-7.746, 5.904, 18.074], [-11.258, 6.978, 18.073], [-11.051, 1.61, 18.101], [-2.995, 2.684, 18.102], [-6.506, 3.757, 18.102], [-10.018, 4.83, 18.102], [-1.962, 5.904, 18.102], [-5.474, 6.977, 18.102], [-7.539, 0.537, 18.102], [0.0, 0.0, 15.951], [-3.512, 1.073, 15.951], [-7.023, 2.147, 15.951], [-10.535, 3.22, 15.951], [-2.479, 4.293, 15.951], [-5.99, 5.367, 15.951], [-9.502, 6.44, 15.951], [-1.239, 2.147, 15.064], [-4.751, 3.22, 15.064], [-8.262, 4.293, 15.064], [-11.774, 5.367, 15.064], [-3.718, 6.44, 15.064], [-5.784, 0.0, 15.064], [-9.295, 1.073, 15.064], [0.0, 0.0, 13.13], [-3.512, 1.073, 13.13], [-7.023, 2.147, 13.13], [-10.535, 3.22, 13.13], [-2.479, 4.293, 13.13], [-5.99, 5.367, 13.13], [-9.502, 6.44, 13.13], [-1.239, 2.147, 12.245], [-4.751, 3.22, 12.245], [-8.262, 4.293, 12.245], [-11.774, 5.367, 12.245], [-3.718, 6.44, 12.245], [-5.784, 0.0, 12.245], [-9.295, 1.073, 12.245], [-1.756, 0.537, 10.103], [-5.267, 1.61, 10.103], [-8.779, 2.683, 10.103], [-0.723, 3.757, 10.103], [-4.234, 4.83, 10.103], [-7.746, 5.903, 10.103], [-11.258, 6.977, 10.103], [-11.051, 1.61, 10.103], [-2.995, 2.683, 10.103], [-6.507, 3.757, 10.103], [-10.018, 4.83, 10.103], [-1.962, 5.903, 10.103], [-5.474, 6.977, 10.103], [-7.54, 0.537, 10.103], [0.0, 0.0, 7.973], [-3.512, 1.073, 7.973], [-7.023, 2.147, 7.973], [-10.535, 3.22, 7.973], [-2.479, 4.293, 7.973], [-5.99, 5.367, 7.973], [-9.502, 6.44, 7.973], [-1.239, 2.147, 7.0], [-4.751, 3.22, 7.0], [-8.262, 4.293, 7.0], [-11.774, 5.367, 7.0], [-3.718, 6.44, 7.0], [-5.784, 0.0, 7.0], [-9.295, 1.073, 7.0]]}, "structure_after_dft": {"cell_A": [[-1.446, 7.513, 0.0], [-11.567, 0.0, 0.0], [0.0, 0.0, 38.451]], "symbols": ["W", "N", "Si", "N", "N", "Si", "N", "W", "N", "Si", "N", "N", "Si", "N", "W", "N", "Si", "N", "N", "Si", "N", "W", "N", "Si", "N", "N", "Si", "N", "W", "N", "Si", "N", "N", "Si", "N", "W", "N", "Si", "N", "N", "Si", "N", "W", "N", "Si", "N", "N", "Si", "N", "W", "N", "Si", "N", "N", "Si", "N", "W", "N", "Si", "N", "N", "Si", "N", "W", "N", "Si", "N", "N", "Si", "N", "W", "N", "Si", "N", "N", "Si", "N", "W", "N", "Si", "N", "N", "Si", "N", "S", "S", "S", "S", "S", "S", "S", "Hf", "Hf", "Hf", "Hf", "Hf", "Hf", "Hf", "Si", "Si", "Si", "Si", "Si", "Si", "Si", "Si", "Si", "Si", "Si", "Si", "Si", "Si", "Hf", "Hf", "Hf", "Hf", "Hf", "Hf", "Hf", "S", "S", "S", "S", "S", "S", "S", "S", "S", "S", "S", "S", "S", "S", "Hf", "Hf", "Hf", "Hf", "Hf", "Hf", "Hf", "Si", "Si", "Si", "Si", "Si", "Si", "Si", "Si", "Si", "Si", "Si", "Si", "Si", "Si", "Hf", "Hf", "Hf", "Hf", "Hf", "Hf", "Hf", "S", "S", "S", "S", "S", "S", "S"], "positions_A": [[-21.316, 5.562, 27.954], [-21.316, 7.231, 29.203], [-21.316, 7.23, 30.938], [-19.871, 6.396, 31.432], [-21.316, 7.23, 26.699], [-21.315, 7.229, 24.964], [-19.863, 6.397, 24.481], [-22.762, 8.065, 27.952], [-22.761, 9.734, 29.204], [-22.762, 9.735, 30.938], [-21.316, 8.9, 31.432], [-22.761, 9.736, 26.704], [-22.761, 9.738, 24.97], [-21.32, 8.899, 24.471], [-24.207, 10.57, 27.955], [-24.208, 12.24, 29.204], [-24.208, 12.239, 30.939], [-22.762, 11.404, 31.432], [-24.207, 12.24, 26.704], [-24.205, 12.24, 24.971], [-22.756, 11.409, 24.484], [-18.423, 5.561, 27.955], [-18.424, 7.231, 29.204], [-18.424, 7.23, 30.939], [-16.979, 6.395, 31.432], [-18.422, 7.232, 26.705], [-18.42, 7.232, 24.974], [-16.974, 6.4, 24.483], [-19.87, 8.066, 27.952], [-19.87, 9.735, 29.203], [-19.87, 9.735, 30.938], [-18.424, 8.9, 31.432], [-19.871, 9.734, 26.698], [-19.87, 9.735, 24.961], [-18.422, 8.899, 24.473], [-21.315, 10.57, 27.953], [-21.315, 12.239, 29.205], [-21.316, 12.239, 30.939], [-19.87, 11.404, 31.432], [-21.314, 12.241, 26.706], [-21.312, 12.242, 24.975], [-19.871, 11.407, 24.476], [-15.532, 5.56, 27.952], [-15.532, 7.23, 29.204], [-15.532, 7.23, 30.939], [-14.086, 6.395, 31.432], [-15.53, 7.232, 26.706], [-15.53, 7.233, 24.974], [-14.089, 6.396, 24.473], [-16.977, 8.066, 27.954], [-16.978, 9.736, 29.204], [-16.979, 9.735, 30.938], [-15.533, 8.9, 31.432], [-16.978, 9.735, 26.701], [-16.976, 9.734, 24.967], [-15.525, 8.903, 24.484], [-18.424, 10.57, 27.951], [-18.423, 12.239, 29.204], [-18.424, 12.239, 30.938], [-16.978, 11.404, 31.432], [-18.424, 12.24, 26.701], [-18.424, 12.241, 24.966], [-16.981, 11.403, 24.47], [-12.641, 5.561, 27.951], [-12.64, 7.23, 29.203], [-12.641, 7.23, 30.938], [-11.195, 6.396, 31.432], [-12.641, 7.23, 26.699], [-12.641, 7.232, 24.963], [-11.195, 6.394, 24.47], [-14.085, 8.066, 27.954], [-14.086, 9.736, 29.205], [-14.087, 9.735, 30.939], [-12.641, 8.9, 31.432], [-14.084, 9.736, 26.706], [-14.082, 9.737, 24.975], [-12.639, 8.904, 24.48], [-15.532, 10.57, 27.953], [-15.532, 12.239, 29.203], [-15.532, 12.239, 30.938], [-14.087, 11.404, 31.432], [-15.533, 12.238, 26.698], [-15.532, 12.238, 24.961], [-14.082, 11.404, 24.477], [-0.001, -0.002, 21.204], [-3.523, 1.069, 21.202], [-7.022, 2.147, 21.205], [-10.545, 3.214, 21.202], [-2.481, 4.294, 21.204], [-5.996, 5.362, 21.203], [-9.509, 6.438, 21.203], [-1.242, 2.145, 20.216], [-4.755, 3.219, 20.218], [-8.265, 4.292, 20.216], [-11.778, 5.366, 20.217], [-3.721, 6.438, 20.217], [-5.787, -0.001, 20.216], [-9.299, 1.072, 20.218], [-1.758, 0.536, 18.073], [-5.269, 1.609, 18.072], [-8.781, 2.682, 18.073], [-0.725, 3.756, 18.072], [-4.236, 4.829, 18.073], [-7.748, 5.902, 18.072], [-11.259, 6.976, 18.072], [-11.053, 1.609, 18.106], [-2.997, 2.683, 18.107], [-6.509, 3.756, 18.106], [-10.02, 4.829, 18.107], [-1.964, 5.903, 18.107], [-5.476, 6.976, 18.107], [-7.542, 0.536, 18.107], [0.0, 0.0, 15.936], [-3.512, 1.073, 15.936], [-7.023, 2.147, 15.936], [-10.535, 3.22, 15.936], [-2.479, 4.293, 15.936], [-5.99, 5.367, 15.936], [-9.502, 6.44, 15.936], [-1.239, 2.147, 15.058], [-4.751, 3.22, 15.058], [-8.262, 4.293, 15.058], [-11.774, 5.367, 15.058], [-3.718, 6.44, 15.058], [-5.784, 0.0, 15.058], [-9.295, 1.073, 15.058], [0.0, 0.0, 13.139], [-3.512, 1.073, 13.139], [-7.023, 2.147, 13.139], [-10.535, 3.22, 13.139], [-2.479, 4.293, 13.139], [-5.99, 5.367, 13.139], [-9.502, 6.44, 13.139], [-1.239, 2.147, 12.263], [-4.751, 3.22, 12.263], [-8.262, 4.293, 12.263], [-11.774, 5.367, 12.263], [-3.718, 6.44, 12.263], [-5.784, 0.0, 12.263], [-9.295, 1.073, 12.263], [-1.756, 0.537, 10.107], [-5.267, 1.61, 10.107], [-8.779, 2.683, 10.107], [-0.723, 3.757, 10.107], [-4.234, 4.83, 10.107], [-7.746, 5.903, 10.107], [-11.258, 6.977, 10.107], [-11.051, 1.61, 10.107], [-2.995, 2.683, 10.107], [-6.507, 3.757, 10.107], [-10.018, 4.83, 10.107], [-1.962, 5.903, 10.107], [-5.474, 6.977, 10.107], [-7.54, 0.537, 10.107], [0.0, 0.0, 7.977], [-3.512, 1.073, 7.977], [-7.023, 2.147, 7.977], [-10.535, 3.22, 7.977], [-2.479, 4.293, 7.977], [-5.99, 5.367, 7.977], [-9.502, 6.44, 7.977], [-1.239, 2.147, 6.985], [-4.751, 3.22, 6.985], [-8.262, 4.293, 6.985], [-11.774, 5.367, 6.985], [-3.718, 6.44, 6.985], [-5.784, 0.0, 6.985], [-9.295, 1.073, 6.985]]}}], "run_times": ["starting structure from the learned potential PET-MAD (168 atoms): 137 s on 16 vCPUs (AMD EPYC).", "r²SCAN+rVV10 relaxation in our DFT code (168 atoms): 583 s on 60 vCPUs (Intel Xeon).", "r²SCAN+rVV10 single point in our DFT code (168 atoms): 383 s on 60 vCPUs (AMD EPYC).", "r²SCAN+rVV10 single points on the whole and its two parts in our DFT code (168 atoms): 180 s on 60 vCPUs (Intel Xeon)."]}